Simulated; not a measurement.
{"molecule": "Mn(CO)", "what": "How carbonylmanganese ionises, takes up an electron and breaks into ions, in the gas", "formula": "CMnO", "ligands": {"CO": "carbonyl"}, "about": "Each species is calculated as one molecule in vacuum, in its lowest form found. Molecules are chosen to fill series, and some have never been made.", "note": "Mn(CO) has its CO only loosely held, 4.1 Å from Mn at the nearest, with no true bond.", "series": ["The ions of M(CO), in the gas", "The ions of Mn(CO)ₙ, in the gas", "Ions by the loss of CO from M(CO), in the gas", "Ions by the loss of CO from Mn(CO)ₙ, in the gas"], "method": {"program": "PySCF 2.15.1, with density fitting. Our own code converges most of its orbitals, by direct minimisation, moves the atoms, and does some of its sums in a faster order.", "structures": "Relaxed in ωB97X-D3(BJ) and def2-TZVP (def2-SVP on C and H past 12 atoms), with core potentials beyond Kr, and with diffuse s and p functions for an anion. Differences of its forces gave the harmonic vibrations. Hirshfeld's charges and spins rest on spherical, spin-restricted Hartree–Fock atoms in their ground configurations, with fractional fillings.", "search": "A neutral's shapes, conformers and spins were searched with the learned potential OrbMol-v2, and then with DFT. Each ion was relaxed in its likely spins, first in def2-SVP, from the neutral's structure, from forms that the potential proposed and, with up to 8 atoms, from stretched and bent ones. It's the lowest form that any start reached, even if its bonds changed. Other isomers weren't searched for, and may lie lower. For Mn(CO)⁺ and Mn(CO)⁻, a low form with other bonds that the search had passed over was then tried in ωB97M-V. Whatever its spin, such a further form is given only if, with the shared terms, it's over 0.05 eV below the first in ωB97M-V, and below it in another functional too.", "energies": "Differences of single points on those structures, with all electrons and scalar relativity (X2C), in x2c-TZVPPall with diffuse s, p and d functions (on H, x2c-TZVPall with a diffuse s). Each electronic state is the lowest found in ωB97X-D3(BJ), and the other methods start from it. Open shells are unrestricted, and so is a singlet where that was found to lower it. The main method is ωB97M-V, whose VV10 term is added after convergence, and B2GP-PLYP is a double hybrid. Each species has the spin that is lowest in ωB97M-V, unless all three other functionals put another lower. PBE0, and r²SCAN more so, tend to spread a hole or an extra electron too widely, which makes such ions too stable. An anion counts only if it holds its electron, in ωB97M-V and at its own structure, since the energy of one that doesn't depends on the basis.", "CCSD(T)": "On BHandHLYP's determinant of the same state, in x2c-QZVPPall with diffuse s to f functions (on H, x2c-TZVPPall with diffuse s and p). The empty orbitals are cut to the natural ones with fillings over about 10⁻⁴, and MP2 adds the rest. The valence is correlated, with the outer core of groups 1 to 12 and the filled d shell of groups 13 and 14. It isn't extrapolated to a complete basis.", "shared_terms": "Every method's value includes the same spin–orbit shift, from two-component X2C with Boettger's screening, in a split-valence basis, with 30% exact and 70% non-collinear Slater exchange, whose spin part is scaled where a transition metal's spin would otherwise change. In tests that scaling itself lowered a state by up to 0.14 eV (2% of an ionisation energy), and which states had it isn't recorded. The shift can also miss much of a degenerate level's lowering, which matters most in small radicals of heavy metals. Adiabatic values and thresholds are for 0 K, with the same unscaled zero-point energies. Vertical ones have none. An affinity is positive where the anion lies below the neutral.", "neutrals_whose_search_was_refined_in_PBE0-D3(BJ)_in_dft": ["CO"]}, "checks_against_measurements": ["On 24 measured vertical ionisation energies of transition metals' compounds (d⁰ and d¹⁰ halides and oxides, metallocenes and two carbonyls), ωB97M-V is off by a mean of 0.22 eV (2.3%), which passes the limit of 5% that was set beforehand, as do its trends. It had no case like this one, so this counts as unchecked.", "On 23 measured adiabatic ionisation energies of transition metals' compounds (small oxides, carbonyls, Cp compounds and three monofluorides), ωB97M-V is off by a mean of 0.22 eV (2.9%), which passes the limit of 5% that was set beforehand, as do its trends. Its mean signed error is -1.8%, and its largest is 0.68 eV. Its differences between related molecules are 16% off, and 37 of the 38 that are clearly not zero have the right sign. The other methods' mean errors are PBE0-D3(BJ) 2.4% on 23, r²SCAN-D4 2.7% on 23, B2GP-PLYP-D3(BJ) 7.1% on 23, CCSD(T) 1.7% on 14.", "On 36 measured adiabatic electron affinities of transition metals' compounds (mostly oxides and carbonyls, with only two halides), ωB97M-V is off by a mean of 0.20 eV (9.8%), which passes the limit of 12% that was set beforehand, as do its trends. It had no case like this one, so this counts as unchecked.", "On 14 measured vertical detachment energies (two thirds of them of metal halides' closed-shell anions), ωB97M-V is off by a mean of 0.13 eV (2.7%), but that is too few to judge. It gave no value for 1 more. Its mean signed error is -2.0%, and its largest is 0.22 eV. Its differences between related molecules are 17% off, and 5 of the 5 that are clearly not zero have the right sign. The other methods' mean errors are PBE0-D3(BJ) 11.1% on 14, r²SCAN-D4 15.0% on 14, B2GP-PLYP-D3(BJ) 5.4% on 14, CCSD(T) 1.2% on 14.", "On 16 measured thresholds of dissociative ionisation (of halomethanes, three hydrides and three carbonyls), ωB97M-V is off by a mean of 0.25 eV (2.1%), which passes the limit of 3% that was set beforehand, as do its trends. It had no case like this one, so this counts as unchecked.", "Vertical affinities and the other thresholds have no check of their own."], "check_of_the_search": "120 of these molecules, of up to 25 atoms, were drawn at random and calculated again from other starts, with twice the search. Of 63 main-group ones, 59 kept their ionisation energies and adiabatic affinity within 0.05 eV (about 0.5% of an ionisation energy), and in 1 a value changed by over 0.2 eV or only one search found the ion. Of 57 with a transition metal, 54 kept their ionisation energies and adiabatic affinity within 0.05 eV (about 0.5% of an ionisation energy), and in none a value changed by over 0.2 eV or only one search found the ion.", "check_in_a_second_code": "Psi4 1.11 repeated ωB97M-V's single points for 56 small molecules drawn at random, from its own first guess and with no search for the electronic state. Of 99 adiabatic ionisation energies and affinities, 88 agree within 0.02 eV (about 0.2% of an ionisation energy, or 1% of an affinity), and 9 differ by over 0.1 eV. In 8 of those Psi4's total energies are the higher, as they would be if it stopped in a higher state. The median difference is 0.3 meV. ", "doubts": ["Some of these results are doubtful; see the notes after them."], "ionisation": {"vertical_ionisation_energy": {"eV": {"ωB97M-V": 7.54, "PBE0-D3(BJ)": 7.1, "r²SCAN-D4": 6.93, "B2GP-PLYP-D3(BJ)": 7.33, "CCSD(T)": 7.38}, "agreement": "They agree on its sign, and span 0.61 eV (8% of ωB97M-V's).", "of_which_eV": {"spin–orbit": 0.0}}, "adiabatic_ionisation_energy": {"eV": {"ωB97M-V": 7.12, "PBE0-D3(BJ)": 6.6, "r²SCAN-D4": 6.41, "B2GP-PLYP-D3(BJ)": 6.83, "CCSD(T)": 6.93}, "agreement": "They agree on its sign, and span 0.71 eV (10% of ωB97M-V's).", "of_which_eV": {"zero-point": 0.03, "spin–orbit": 0.0}}, "the_ion's_relaxation_from_the_neutral's_structure_in_ωB97M-V_eV": -0.45, "the_orbital_that_is_emptied_in_ωB97M-V": {"percent_on": {"Mn 4s": 100}, "rms_radius_Å": 1.9, "without_that_electron_it_is_a": "septet"}}, "attachment": {"adiabatic_electron_affinity": {"the_ion_is": "rearranged", "eV": {"ωB97M-V": 0.16, "PBE0-D3(BJ)": 0.56, "r²SCAN-D4": 0.98, "B2GP-PLYP-D3(BJ)": 0.01, "CCSD(T)": 0.13}, "agreement": "They leave its sign open, as one is within 0.05 eV of zero, and span 0.97 eV (606% of ωB97M-V's).", "of_which_eV": {"zero-point": -0.02, "spin–orbit": 0.0}}, "anion's_vertical_detachment_energy": {"the_ion_is": "rearranged", "eV": {"ωB97M-V": 1.12, "PBE0-D3(BJ)": 0.84, "r²SCAN-D4": 0.76, "B2GP-PLYP-D3(BJ)": 1.04, "CCSD(T)": 1.12}, "agreement": "They agree on its sign, and span 0.36 eV (32% of ωB97M-V's).", "of_which_eV": {"spin–orbit": 0.0}}, "the_extra_electron's_orbital_in_the_relaxed_anion_in_ωB97M-V": {"percent_on": {"Mn 4s": 78, "Mn 3d": 10, "beyond the free atoms' filled and partly filled shells": 9}, "rms_radius_Å": 2.3, "without_that_electron_it_is_a": "sextet"}, "notes": ["At the neutral's structure, Mn(CO)⁻ isn't bound in these calculations, so no vertical affinity is given.", "Mn(CO)⁻ has 1 new Mn–C contact at a bonding distance (2.06 Å).", "A spectrum is unlikely to show the adiabatic value, since that form is so unlike the neutral, and a barrier may lie between them."]}, "breaking": {"a_threshold_is": "The least energy that an electron has to bring, for two parts at rest in their lowest forms. An ion can appear later than that, since no barrier or rate of breaking is calculated, and attachment happens only at the molecule's resonances, which aren't calculated either. A negative threshold means that the step gives out energy. To break a bond into neutrals or an ion pair, an electron usually has to excite the molecule first, which can take several eV more than the energy given. Only the breaks that are listed were calculated, and another, such as one within a ligand or the loss of H2 or HX, may need less.", "breaks": [{"parts": [{"species": "Mn", "name": "manganese atom", "spins": {"Mn": "sextet", "Mn⁺": "septet"}, "in_ωB97M-V_eV": {"adiabatic ionisation energy": 7.56}, "notes": ["The lowest form found of Mn⁻ doesn't hold its electron in ωB97M-V."]}, {"species": "CO", "name": "carbon monoxide", "spins": {"CO": "singlet", "CO⁺": "doublet"}, "in_ωB97M-V_eV": {"adiabatic ionisation energy": 14.21}, "notes": ["No form of CO⁻ was found that holds its electron and lies less than 1 eV above CO, in ωB97X-D3(BJ) and without zero-point energy."]}], "thresholds": [{"bond dissociation energy at 0 K": "Mn(CO) → Mn + CO", "eV": {"ωB97M-V": 0.0, "PBE0-D3(BJ)": 0.02, "r²SCAN-D4": 0.0, "B2GP-PLYP-D3(BJ)": 0.01, "CCSD(T)": 0.01}, "agreement": "They leave its sign open, as one is within 0.05 eV of zero, and span 0.02 eV.", "of_which_eV": {"zero-point": 0.0, "spin–orbit": 0.0}}, {"dissociative ionisation": "e⁻ + Mn(CO) → Mn⁺ + CO + 2 e⁻", "eV": {"ωB97M-V": 7.57, "PBE0-D3(BJ)": 7.14, "r²SCAN-D4": 6.96, "B2GP-PLYP-D3(BJ)": 7.37, "CCSD(T)": 7.41}, "agreement": "They agree on its sign, and span 0.61 eV (8% of ωB97M-V's).", "of_which_eV": {"zero-point": 0.0, "spin–orbit": 0.0}, "dissociation_energy_of_Mn(CO)⁺_into_these_in_ωB97M-V_eV": 0.45}, {"dissociative ionisation": "e⁻ + Mn(CO) → Mn + CO⁺ + 2 e⁻", "eV": {"ωB97M-V": 14.22, "PBE0-D3(BJ)": 13.99, "r²SCAN-D4": 13.84, "B2GP-PLYP-D3(BJ)": 14.03, "CCSD(T)": 14.01}, "agreement": "They agree on its sign, and span 0.38 eV (3% of ωB97M-V's).", "of_which_eV": {"zero-point": 0.0, "spin–orbit": 0.0}, "dissociation_energy_of_Mn(CO)⁺_into_these_in_ωB97M-V_eV": 7.1}]}], "notes": ["In ωB97M-V the lowest dissociative ionisation here is e⁻ + Mn(CO) → Mn⁺ + CO + 2 e⁻, at 7.57 eV. It's the lowest in the other methods too."]}, "structures": [{"species": "Mn(CO)", "spin": "sextet", "⟨S²⟩_in_ωB97M-V": 8.75, "spins_relaxed": ["doublet", "quartet", "sextet"], "starts_relaxed": {"by the learned potential": 26, "by DFT": 15}, "in_ωB97X-D3(BJ)": {"parts": [{"part": "Mn", "count": 1, "Hirshfeld_charge_e": 0.01, "Hirshfeld_spin": 5.0}, {"part": "CO", "count": 1, "distances_Å": {"Mn–C": 4.597}, "Hirshfeld_charge_e": -0.01, "Hirshfeld_spin": 0.0}], "zero_point_energy_eV": 0.143, "harmonic_wavenumbers_cm⁻¹": "22 48 2238", "atoms_Å": "Mn 0.000 0.000 0.000; C -3.016 3.469 0.054; O -2.278 3.310 -0.781"}}, {"species": "Mn(CO)⁺", "spin": "septet", "⟨S²⟩_in_ωB97M-V": 12.0, "spins_relaxed": ["singlet", "triplet", "quintet", "septet"], "starts_relaxed": {"by the learned potential": 26, "by DFT": 12}, "in_ωB97X-D3(BJ)": {"parts": [{"part": "Mn", "count": 1, "Hirshfeld_charge_e": 0.78, "Hirshfeld_spin": 5.9}, {"part": "CO", "count": 1, "distances_Å": {"Mn–C": 2.54}, "Hirshfeld_charge_e": 0.22, "Hirshfeld_spin": 0.1}], "zero_point_energy_eV": 0.176, "harmonic_wavenumbers_cm⁻¹": "147 152 201 2341", "atoms_Å": "Mn 0.000 0.000 0.000; C -2.180 -0.544 -1.184; O -3.136 -0.781 -1.707"}}, {"species": "Mn(CO)⁻", "spin": "quintet", "⟨S²⟩_in_ωB97M-V": 6.78, "spins_relaxed": ["singlet", "triplet", "quintet", "septet"], "electronic_energies_of_other_low_spins_over_this_one_eV": {"septet": {"ωB97M-V": 0.31, "PBE0-D3(BJ)": 0.31, "r²SCAN-D4": 0.41, "B2GP-PLYP-D3(BJ)": 0.19}}, "starts_relaxed": {"by the learned potential": 46, "by DFT": 13}, "in_ωB97X-D3(BJ)": {"parts": [{"part": "Mn", "count": 1, "Hirshfeld_charge_e": -0.6, "Hirshfeld_spin": 4.57}, {"part": "CO", "count": 1, "distances_Å": {"Mn–C": 2.059}, "Hirshfeld_charge_e": -0.4, "Hirshfeld_spin": -0.56}], "zero_point_energy_eV": 0.159, "harmonic_wavenumbers_cm⁻¹": "184 201 286 1900", "atoms_Å": "Mn 0.000 0.000 0.000; C 1.369 -0.303 -1.507; O 2.154 -0.477 -2.363"}}], "notes_on_the_results": {"doubts": ["In ωB97M-V, Mn(CO)⁻ is a mixture of spins (⟨S²⟩ is 6.78, against 6.00 for a pure quintet), and no energy is corrected for that.", "In the reference determinant of CCSD(T), Mn(CO) at the anion's structure is a mixture of spins (⟨S²⟩ is 9.48, against 8.75 for a pure sextet), which makes CCSD(T) and B2GP-PLYP-D3(BJ) less sure.", "In r²SCAN-D4 the adiabatic affinity is above the vertical detachment energy, by up to 0.23 eV in electronic energy, which a method's own lowest structures and states couldn't give. These are single points on ωB97X-D3(BJ)'s, so at least one of the two values is poor there."]}, "run_times": ["search over shapes, conformers and spins, with the learned potential OrbMol-v2 (3 atoms): 12 s on 4 vCPUs (AMD EPYC).", "ωB97X-D3(BJ) relaxations of a neutral species, with its vibrations, and its single points in four functionals and with spin–orbit coupling, and its ions at that structure, its Hartree–Fock orbitals and its dipole in small fields, in PySCF, 3 runs (1 to 3 atoms): 21 to 385 s each on 4 vCPUs (AMD EPYC).", "CCSD(T) in a quadruple-zeta basis, in PySCF, 3 runs (3 atoms): 64 to 243 s each on 8 vCPUs (AMD EPYC).", "search over the ions' shapes, conformers and spins, with the learned potential OrbMol-v2 (3 atoms): 26 s on 4 vCPUs (AMD EPYC).", "ωB97X-D3(BJ) relaxations of a cation, with its vibrations, and its single points in four functionals and with spin–orbit coupling, in PySCF, 3 runs (1 to 3 atoms): 26 to 250 s each on 4 vCPUs (AMD EPYC).", "ωB97X-D3(BJ) relaxations of an anion, with its vibrations, and its single points in four functionals and with spin–orbit coupling, in PySCF (3 atoms): 693 s on 4 vCPUs (AMD EPYC).", "ωB97X-D3(BJ) relaxations of a cation, with a single point in ωB97M-V, in PySCF (3 atoms): 25 s on 4 vCPUs (AMD EPYC).", "ωB97X-D3(BJ) relaxations of an anion, with a single point in ωB97M-V, in PySCF (3 atoms): 34 s on 4 vCPUs (AMD EPYC).", "CCSD(T) in a quadruple-zeta basis, in PySCF, 4 runs (1 to 2 atoms): 7 to 21 s each on 4 vCPUs (AMD EPYC).", "ωB97X-D3(BJ) relaxations of an anion, in PySCF, 2 runs (1 to 2 atoms): 14 to 44 s each on 4 vCPUs (AMD EPYC)."]}